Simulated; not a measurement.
{"material": "ScNi2Sn", "space_group": "Fm-3m (225)", "method": "Plane-wave PAW DFT in our DFT code, on a perfect, fully ordered crystal, which may really be disordered, or stable only at another pressure or temperature. The main method, r²SCAN, relaxed it at 0 K within its space group, and searched its primitive cell for a lower electronic or magnetic state. Its Fermi surface is in r²SCAN, PBEsol, LAK (the meta-GGA of Lebeda, Aschebrock and Kümmel), HSE06 and r²SCAN with spin–orbit coupling, all from that structure and any moments, with no further search. Spin–orbit coupling is left out unless it's named. The interpolated bands were cut into sheets at a row of energies, for a thermal mean at 295 K, and Chambers's formula was summed over the electrons' semiclassical orbits on them, without magnetic breakdown. Except in any section on phonons, the scattering isn't calculated. Every state is assumed to have either the same mean free path λ or the same relaxation time, whose size then cancels from the weak-field Hall coefficient.", "definitions": "The Hall tensor R is that of E = (R B) × J, and is negative for electrons. Its mean is a third of its trace. The Hall density is 1/|eR|, from that mean, and counts the carriers only for a single round pocket. ρλ is the resistivity times an equal path, and its mean is that of the mean conductivity. The Hall mobility is the size of the mean R over the mean resistivity, so in an anisotropic metal it mixes directions. It's left out where the anisotropy is extreme, or puts it above the mobility for every choice of axes. The ballistic conductance is per area of the named plane. x lies along a, y in the plane of a and b, and z at right angles to both.", "tests": "Our tests, as shares of a Hall tensor's largest component (or of 0.5e-10 m³/C, if that is more), for assumed scattering: in the main method, finer meshes and sheets moved about 4,000 metals' tensors at 0 K by a median 0.3%, about one in 100 by over 10%, and the worst by 56%. Our own sum over the triangles stands in for the orbits where the usual sheets failed, where ρλ differs over tenfold between directions, or where the tensors at 0 and 295 K lie very far apart. In PBEsol, VASP with BoltzTraP2 repeated 131 cells of up to 8 atoms within a median 2.5% for equal paths and 5% for equal times, though a tenth were over about 20% off, and the worst 73%. The finer settings moved the mean transverse magnetoresistance at 100 T nm by a median 0.3% of itself and up to 20%, where it's over 0.001%. HSE06's k-mesh is twice as coarse as the others', and neither it nor the phonons' meshes were tested.", "lab_check": "Our Hall coefficients missed their lab check, which was fixed beforehand for equal paths. In 15 nonmagnetic compounds at room temperature, two of them silicides and none an aluminide, the main method's differed from the measured ones by a median 59%, with one sign wrong, and 5 of 14 elements' signs were wrong too. For equal times the compounds' differed by 57%, with no sign wrong. With the phonons' own scattering they differed by 39%, with no sign wrong, in the 14 that gave a value. Most of the measurements are of films or were read off figures, and three doubtful ones were left out. Other studies of three of our worst misses, which we looked for only afterwards, differ from those used by up to tenfold and lie nearer to ours, so these figures may overstate our errors up to twofold.", "series": ["Crystals in Fm-3m with 2 Ni, 1 Sn and 1 X in the primitive cell: Hall coefficients", "Crystals in Fm-3m with 1 Sc, 1 Sn and 2 X in the primitive cell: Hall coefficients", "Crystals in Fm-3m with 2 Ni, 1 Sc and 1 X in the primitive cell: Hall coefficients"], "doubts": ["Some of these results are doubtful; see the notes after them."], "with_the_phonons'_scattering": {"method": "The linearised Boltzmann equation was solved at 295 K, at each functional's own 0 K lattice and without spin–orbit coupling, with harmonic phonons and their couplings from density-functional perturbation theory. It leaves out thermal expansion, anharmonicity, defects and all other scattering. The mean free path is ρλ over the resistivity, averaged over three axes.", "by_method": {"r²SCAN": {"Hall_coefficient_1e-10_m3_C": 5.93, "resistivity_uohm_cm": 43.8, "mean_free_path_nm": 2.96, "Hall_mobility_cm2_V_s": 14.0, "cell_lengths_A": [6.21, 6.21, 6.21]}, "PBEsol": {"Hall_coefficient_1e-10_m3_C": 4.49, "resistivity_uohm_cm": 40.3, "mean_free_path_nm": 3.05, "Hall_mobility_cm2_V_s": 11.0, "cell_lengths_A": [6.175, 6.175, 6.175]}, "RPBE": {"Hall_coefficient_1e-10_m3_C": 5.72, "resistivity_uohm_cm": 43.4, "mean_free_path_nm": 2.92, "Hall_mobility_cm2_V_s": 13.0, "cell_lengths_A": [6.328, 6.328, 6.328]}}, "the_resistivity's_lab_check": "This method missed its lab check. At room temperature the main method differed from the measured phonon-limited resistivities of 10 compounds by a factor of 1.6 on average (7 too low). Studies of one compound can differ by 70%. It differed from 16 less certain values, most of which include defects' resistance, by a factor of 1.9 on average (15 too low)."}, "Hall_coefficient_at_295_K_for_assumed_scattering_1e-10_m3_C": {"r²SCAN": {"equal_mean_free_paths": 2.02, "equal_relaxation_times": 3.42}, "PBEsol": {"equal_mean_free_paths": 1.2, "equal_relaxation_times": 3.01}, "LAK": {"equal_mean_free_paths": 2.6, "equal_relaxation_times": 3.41}, "HSE06": {"equal_mean_free_paths": 3.55, "equal_relaxation_times": 3.48}, "r²SCAN with spin–orbit coupling": {"equal_mean_free_paths": 2.04, "equal_relaxation_times": 3.46}}, "its_mean_for_equal_paths": {"sign": "All 5 methods with a value have it positive, though they share that assumption.", "range_across_methods_1e-10_m3_C": 2.35, "as_percent_of_their_mean_size": 100.0}, "from_that_mean": {"r²SCAN": {"sign": "as of holes", "Hall_density_1e22_per_cm3": 3.09, "Hall_density_per_atom": 0.462, "Hall_mobility_for_each_nm_of_path_cm2_V_s": 1.55}, "PBEsol": {"sign": "as of holes", "Hall_density_1e22_per_cm3": 5.19, "Hall_density_per_atom": 0.778, "Hall_mobility_for_each_nm_of_path_cm2_V_s": 0.974}, "LAK": {"sign": "as of holes", "Hall_density_1e22_per_cm3": 2.4, "Hall_density_per_atom": 0.36, "Hall_mobility_for_each_nm_of_path_cm2_V_s": 1.92}, "HSE06": {"sign": "as of holes", "Hall_density_1e22_per_cm3": 1.76, "Hall_density_per_atom": 0.263, "Hall_mobility_for_each_nm_of_path_cm2_V_s": 2.75}, "r²SCAN with spin–orbit coupling": {"sign": "as of holes", "Hall_density_1e22_per_cm3": 3.06, "Hall_density_per_atom": 0.458, "Hall_mobility_for_each_nm_of_path_cm2_V_s": 1.56}}, "by_band_in_r²SCAN_for_equal_paths": {"about": "The bands near the Fermi level, upwards in energy, but for those with next to no part. Two that a screw axis sticks together on a face of the zone count as one.", "bands": [{"percent_of_the_conductivity": 25.0, "part_of_the_mean_Hall_coefficient_1e-10_m3_C": 3.13}, {"percent_of_the_conductivity": 72.6, "part_of_the_mean_Hall_coefficient_1e-10_m3_C": -0.604}, {"percent_of_the_conductivity": 2.3, "part_of_the_mean_Hall_coefficient_1e-10_m3_C": -0.503}]}, "magnetoresistance": {"about": "The rise of the resistivity in a field, in % and to no finer than 0.001, for equal paths. It depends only on the field times the path. A mean is over fields and currents along x, y and z. These values have no lab check.", "transverse_mean": {"r²SCAN": {"100 T nm": 1.4, "1000 T nm": 34.0}, "PBEsol": {"100 T nm": 1.5, "1000 T nm": 37.0}, "LAK": {"100 T nm": 1.1, "1000 T nm": 30.0}, "HSE06": {"100 T nm": 0.91, "1000 T nm": 29.0}, "r²SCAN with spin–orbit coupling": {"100 T nm": 1.3, "1000 T nm": 34.0}}, "longitudinal_mean": {"r²SCAN": {"100 T nm": 0.79, "1000 T nm": 15.0}, "PBEsol": {"100 T nm": 0.81, "1000 T nm": 16.0}, "LAK": {"100 T nm": 0.72, "1000 T nm": 14.0}, "HSE06": {"100 T nm": 0.62, "1000 T nm": 19.0}, "r²SCAN with spin–orbit coupling": {"100 T nm": 0.75, "1000 T nm": 15.0}}}, "Fermi_surface": {"r²SCAN": {"rho_lambda_1e-16_ohm_m2": 13.0, "mean_speed_1e5_m_s": 4.19, "ballistic_conductance_1e15_S_m2": {"(001)": 0.525, "(110)": 0.584, "(111)": 0.612}}, "PBEsol": {"rho_lambda_1e-16_ohm_m2": 12.3, "mean_speed_1e5_m_s": 3.97, "ballistic_conductance_1e15_S_m2": {"(001)": 0.557, "(110)": 0.616, "(111)": 0.643}}, "LAK": {"rho_lambda_1e-16_ohm_m2": 13.5, "mean_speed_1e5_m_s": 4.13, "ballistic_conductance_1e15_S_m2": {"(001)": 0.498, "(110)": 0.562, "(111)": 0.594}}, "HSE06": {"rho_lambda_1e-16_ohm_m2": 12.9, "mean_speed_1e5_m_s": 5.78, "ballistic_conductance_1e15_S_m2": {"(001)": 0.532, "(110)": 0.587, "(111)": 0.614}}, "r²SCAN with spin–orbit coupling": {"rho_lambda_1e-16_ohm_m2": 13.0, "mean_speed_1e5_m_s": 4.17, "ballistic_conductance_1e15_S_m2": {"(001)": 0.523, "(110)": 0.583, "(111)": 0.611}}}, "at_0_K": {"Hall_coefficient_1e-10_m3_C": {"r²SCAN": {"equal_mean_free_paths": 2.7, "equal_relaxation_times": 3.66}}, "largest_change_of_a_component_with_finer_meshes_and_sheets_in_r²SCAN": {"equal_mean_free_paths": {"1e-10_m3_C": 0.004, "percent_of_the_largest_component": 0.2}, "equal_relaxation_times": {"1e-10_m3_C": 0.006, "percent_of_the_largest_component": 0.2}}}, "copper_calculated_likewise": {"Hall_coefficient_at_295_K_1e-10_m3_C": {"with_the_phonons'_scattering": {"r²SCAN": -0.399, "PBEsol": -0.389, "RPBE": -0.477}, "equal_mean_free_paths": {"r²SCAN": -0.357, "PBEsol": -0.358, "LAK": -0.35, "HSE06": -0.375}, "equal_relaxation_times": {"r²SCAN": -0.452, "PBEsol": -0.453, "LAK": -0.444, "HSE06": -0.472}}, "transverse_magnetoresistance_at_100_T_nm_percent": {"r²SCAN": 0.027, "PBEsol": 0.027, "LAK": 0.027, "HSE06": 0.028}}, "structure_in_r²SCAN": {"conventional_cell": {"lengths_A": [6.2101, 6.2101, 6.2101], "angles_deg": [90.0, 90.0, 90.0]}, "primitive_vectors_A": [[0.0, 3.105, 3.105], [3.105, 0.0, 3.105], [3.105, 3.105, 0.0]], "fractional_sites": [["Sc", 0.0, 0.0, 0.0], ["Ni", 0.25, 0.25, 0.25], ["Ni", 0.75, 0.75, 0.75], ["Sn", 0.5, 0.5, 0.5]]}, "notes_on_the_results": {"doubts": ["In HSE06 the program warned of a possible lower state, with a gap or unpaired spins, though true metals can get that warning too. None was searched for."]}, "run_times": ["r²SCAN relaxation of the crystal, with a search for lower electronic states, in our DFT code (4 atoms): 34 s on 32 vCPUs (AMD EPYC 9755).", "r²SCAN Fermi sheets at 295 K, with their orbits in a magnetic field, in our DFT code (4 atoms): 301 s on 16 vCPUs (AMD EPYC).", "r²SCAN Fermi sheets at 0 K, with their orbits in a magnetic field, in our DFT code, 2 runs (4 atoms): 24 s each on 16 vCPUs (AMD EPYC, Intel Xeon).", "PBEsol Fermi sheets at 295 K, with their orbits in a magnetic field, in our DFT code (4 atoms): 108 s on 16 vCPUs (AMD EPYC).", "LAK Fermi sheets at 295 K, with their orbits in a magnetic field, in our DFT code (4 atoms): 92 s on 16 vCPUs (AMD EPYC).", "HSE06 Fermi sheets at 295 K, with their orbits in a magnetic field, in our DFT code (4 atoms): 79 s on 16 vCPUs (Intel Xeon).", "r²SCAN with spin–orbit coupling Fermi sheets at 295 K, with their orbits in a magnetic field, in our DFT code (4 atoms): 95 s on 16 vCPUs (AMD EPYC).", "r²SCAN phonons and their Hall coefficient, in our DFT code (4 atoms): 273 s on 32 vCPUs (AMD EPYC).", "PBEsol relaxation of the crystal, with a search for lower electronic states, in our DFT code (4 atoms): 18 s on 32 vCPUs (AMD EPYC).", "PBEsol phonons and their Hall coefficient, in our DFT code (4 atoms): 237 s on 32 vCPUs (AMD EPYC).", "RPBE relaxation of the crystal, with a search for lower electronic states, in our DFT code (4 atoms): 29 s on 32 vCPUs (AMD EPYC 9755).", "RPBE phonons and their Hall coefficient, in our DFT code (4 atoms): 465 s on 32 vCPUs (Intel Xeon)."]}